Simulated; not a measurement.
{"formula": "MoSi2", "space_group": "P6_222", "property": "Seebeck coefficient against doping and temperature", "of": {"carriers": "electrons"}, "method": {"name": "Boltzmann equation at a constant relaxation time, on HSE06's bands with spin–orbit coupling, as our own script fitted them to its levels and r²SCAN's", "program": "The DFT code and BoltzTraP2 26.3.1", "known_error": "In our tests on 16 doped crystals with gaps under 1 eV in r²SCAN, it missed 66 measured coefficients by 20 μV/K in the median, and nine in ten by under 70."}, "notes": ["BoltzTraP2 interpolated the bands from 115 k-points that symmetry leaves distinct, and misses further points near the edges by about 2 meV.", "In an intermetallic compound of a transition metal, HSE06 can make the gap far too wide.", "The undoped values hang on the gap, and the coefficient above all on the assumption that electrons and holes have the same relaxation time. At 300 K they hold only for a perfect crystal, since a real one's defects can outnumber so few carriers. At 300 K the coefficient can be tens of μV/K off, since the sums count no state over 18 kT from the Fermi level.", "Each mass is that of one parabolic band with as many electrons and the same conductivity or Seebeck coefficient. Those are of the electrons alone, and count the undoped crystal's own among them.", "The values without an axis are for grains of all orientations side by side.", "While one sign of carrier conducts, the coefficient depends on how the relaxation time changes with energy, and not on its length. The second set of values has scattering in proportion to the density of states, which in doped crystals missed measurements by more, nearly always falling short, and sometimes had the wrong sign.", "Doping only moves the Fermi level in the static crystal's bands, which is crude at 10²¹ per cm³. Phonon drag and polarons are left out, and whether the crystal can be so doped or so heated isn't calculated.", "The remaining notes are on the crystal's structure and ground state.", "A real form can lie above another if it is made at high pressure or temperature. DFT can also misrank two forms, as r²SCAN puts rutile above anatase, and hcp Co above bcc.", "In an intermetallic compound, boride, carbide or silicide of a transition metal, the gap in r²SCAN can be too wide as well as too narrow."], "caution": "Some of these results are doubtful; see the notes after them.", "values": {"net_doping_per_cm3": [1e+18, 1e+19, 1e+20, 1e+21], "seebeck_coefficient_microvolt_per_K": {"300 K": [-481, -286, -114, -33], "600 K": [-422, -375, -191, -78], "900 K": [-3, -269, -256, -122]}, "seebeck_coefficient_with_scattering_by_density_of_states_microvolt_per_K": {"300 K": [-428, -236, -74, 33], "600 K": [-391, -315, -130, 20], "900 K": [-24, -228, -177, -13]}, "seebeck_coefficient_by_axis_microvolt_per_K": {"a": {"300 K": [-483, -288, -116, -33], "600 K": [-443, -378, -192, -80], "900 K": [-60, -299, -259, -125]}, "c": {"300 K": [-477, -281, -110, -33], "600 K": [-369, -369, -186, -74], "900 K": [109, -198, -247, -112]}}, "conductivity_over_relaxation_time_1e18_per_ohm_m_s": {"300 K": [0.061, 0.61, 5.8, 33], "600 K": [0.069, 0.54, 5.1, 30], "900 K": [0.43, 0.59, 3.9, 26]}, "conductivity_over_relaxation_time_by_axis_1e18_per_ohm_m_s": {"a": {"300 K": [0.065, 0.65, 6.3, 36], "600 K": [0.073, 0.58, 5.5, 33], "900 K": [0.43, 0.62, 4.3, 28]}, "c": {"300 K": [0.054, 0.54, 4.9, 27], "600 K": [0.061, 0.46, 4.2, 24], "900 K": [0.44, 0.52, 3.2, 20]}}, "undoped_seebeck_coefficient_microvolt_per_K": {"300 K": -46, "600 K": -3, "900 K": 41}, "undoped_seebeck_coefficient_with_scattering_by_density_of_states_microvolt_per_K": {"300 K": -132, "600 K": -48, "900 K": 13}, "undoped_seebeck_coefficient_by_axis_microvolt_per_K": {"a": {"300 K": -120, "600 K": -60, "900 K": -17}, "c": {"300 K": 101, "600 K": 110, "900 K": 151}}, "undoped_conductivity_over_relaxation_time_1e18_per_ohm_m_s": {"300 K": 8.4e-05, "600 K": 0.043, "900 K": 0.44}, "undoped_conductivity_over_relaxation_time_by_axis_1e18_per_ohm_m_s": {"a": {"300 K": 8.4e-05, "600 K": 0.043, "900 K": 0.43}, "c": {"300 K": 8.5e-05, "600 K": 0.043, "900 K": 0.45}}, "undoped_carriers_of_each_sign_per_cm3": {"300 K": 710000000000000.0, "600 K": 4e+17, "900 K": 4.8e+18}, "fermi_level_above_the_conduction_band_bottom_eV": {"300 K": [-0.08, -0.02, 0.07, 0.3], "600 K": [-0.21, -0.1, 0.04, 0.26], "900 K": [-0.26, -0.2, -0.02, 0.21]}, "conductivity_mass_in_electron_masses": {"300 K": [0.46, 0.46, 0.48, 0.85], "600 K": [0.52, 0.52, 0.56, 0.94], "900 K": [0.68, 0.68, 0.72, 1.1]}, "seebeck_mass_in_electron_masses": {"300 K": [0.91, 0.91, 0.91, 1.1], "600 K": [0.94, 0.94, 0.95, 1.4], "900 K": [1.1, 1.1, 1.1, 1.5]}, "highest_power_factor_over_relaxation_time_1e10_W_per_m_K2_s": {"300 K": 7.8, "600 K": 19, "900 K": 38}, "doping_at_that_power_factor_per_cm3": {"300 K": 7e+19, "600 K": 2e+20, "900 K": 1e+21}, "seebeck_coefficient_at_that_power_factor_microvolt_per_K": {"300 K": -139, "600 K": -146, "900 K": -122}, "gap_of_these_bands_eV": 0.54}, "structure": {"cell": {"a": 4.584, "c": 6.576}, "sites": [["Mo", "3c", 0.5, 0, 0], ["Si", "6i", 0.1639, 0.3278, 0]], "relaxed_in": "r²SCAN", "starting_structure": "a calculated one from the Materials Project"}, "ground_state": {"method": "r²SCAN", "program": "dft", "energy_above_hull_meV_per_atom": 30, "magnetic_order": "none"}, "notes_on_the_results": {"notes": ["The bands are r²SCAN's, corrected by a fit to HSE06's own levels at 54 k-points. Near the edges the fit misses a point that is left out of it by about 2 meV, on average.", "The bands have a gap of 0.54 eV, against a gap of 0.15 eV in r²SCAN with spin–orbit coupling.", "Within 0.3 eV of their bottom, the conduction bands have minima at M (3 valleys). Valleys with a barrier of under 15 meV between them count as one.", "The undoped crystal's own electrons and holes change the coefficient by 10 μV/K or more up to 10¹⁸ per cm³ at 600 K and up to 10¹⁹ at 900 K, and the second set's often at heavier doping and lower temperature too. Those values hang on the gap, and on giving electrons and holes the same relaxation time.", "The highest power factor is sought among the dopings of 10¹⁷ to 10²¹ per cm³ that give the coefficient the carriers' own sign, and leave the Fermi level within 0.5 eV of the gap. At 900 K it is still rising at one of those limits.", "The remaining notes are on the crystal's structure and ground state.", "The crystal lies 30 meV per atom above another structure of this formula, a measured one (COD 1010282) in space group I4/mmm."]}, "run_times": {"this_property": ["r²SCAN+SOC single point with band energies, 4 runs (9 atoms, 245 k-points): from 8 s (bands at 8 k-points) to 21 s (bands at 95 k-points) on 16 vCPUs, summing to 59 s.", "r²SCAN+SOC single point with band energies (9 atoms, 245 k-points, bands at 4 k-points): 18 s on 4 vCPUs (AMD EPYC).", "Gaussian-process model of a hybrid's correction to the bands, 3 runs: 1 s each on 4 vCPUs (AMD EPYC), summing to 3 s.", "HSE06+SOC single point with band energies, 2 runs (9 atoms, 48 k-points, light settings): 80 s (bands at 20 k-points) and 95 s (bands at 26 k-points) on 16 vCPUs (AMD EPYC).", "BoltzTraP2, band interpolation and Boltzmann transport (9 atoms, 12 bands, 115 irreducible k-points): 6 s on 4 vCPUs (AMD EPYC).", "BoltzTraP2, band interpolation and search for valleys (9 atoms, 12 bands, 115 irreducible k-points): 3 s on 4 vCPUs (AMD EPYC).", "Together these used 64 vCPU-minutes."]}}